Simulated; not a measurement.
{"formula": "La3GeSi", "space_group": "Pmmn", "property": "electric field gradients and quadrupole couplings", "method": {"name": "r²SCAN", "program": "dft", "known_error": "In our tests on 74 crystals, none a known magnet or with a U, 83 quadrupole couplings lay typically 10% from the measured ones, but small ones can be far off, and in four salts with nearly degenerate d orbitals Fe's Mössbauer splittings were mostly 1.6 to 3 times too large."}, "notes": ["The gradients are for atoms at rest. Vzz is the tensor's principal value of largest size. A coupling is the size of eQVzz/h, for the isotope's tabulated quadrupole moment Q (Stone, IAEA, INDC(NDS)-0833, 2021). A site's number counts its element's sites in the structure's order.", "The gradients are those of the magnetic state, whose order, uneven filling of the orbitals or slight distortion can give a site a gradient or an asymmetry that the structure's symmetry forbids. Where it makes a site's atoms differ, the largest is given. An NQR line leaves out the hyperfine field of that order, which would split it."], "caution": "Some of these results are doubtful; see the notes after them.", "structure": {"origin_choice": 2, "cell": {"a": 4.59, "b": 9.253, "c": 6.714}, "sites": [["La", "2a", 0.25, 0.25, 0.2512], ["La", "4e", 0.25, 0.0463, 0.7555], ["Ge", "2b", 0.25, 0.75, 0.4369], ["Si", "2b", 0.25, 0.75, 0.0569]], "relaxed_in": "r²SCAN", "starting_structure": "a calculated one from the Alexandria database"}, "values": {"sites": {"La1": {"Vzz_1e21_V_per_m2": 34.5, "asymmetry": 0.28, "Vzz_axis": "along b", "isotope": "139La", "quadrupole_coupling_size_MHz": 172, "highest_NQR_line_MHz": 36.5}, "La2": {"Vzz_1e21_V_per_m2": -4.15, "asymmetry": 0.38, "Vzz_axis": "at 74° to its shortest bond (to Si)", "isotope": "139La", "quadrupole_coupling_size_MHz": 20.7, "highest_NQR_line_MHz": 4.36}, "Ge": {"Vzz_1e21_V_per_m2": -8.53, "asymmetry": 0.49, "isotope": "73Ge", "quadrupole_coupling_size_MHz": 40.4, "highest_NQR_line_MHz": 6.61}, "Si": {"Vzz_1e21_V_per_m2": -3.1, "asymmetry": 0.75}}}, "ground_state": {"method": "r²SCAN", "program": "dft", "energy_above_hull_meV_per_atom": 89, "magnetic_order": "ferromagnetic", "kind_of_order_is_decided_in_this_method": false}, "notes_on_the_results": {"notes": ["At Ge and Si, a coarser mesh of k-points may change the gradient by up to a quarter, or by 0.04 × 10²¹ V/m² where it is small.", "The remaining notes are on the crystal's structure and ground state.", "The magnetic order is undecided, since the lowest states are too close to rank with confidence. DFT often gives a metal weak moments that the real one lacks, so this one's may not be real."]}, "run_times": {"this_property": ["r²SCAN single point with electric field gradients, 2 runs (10 atoms, spin-polarised): 67 s (630 k-points) and 2.1 min (1,296 k-points) on 16 vCPUs (AMD EPYC)."]}}